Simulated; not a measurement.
{"formula": "La4Sc", "space_group": "R-3m", "property": "relaxed structure and formation energy", "method": {"name": "r²SCAN", "program": "dft", "known_error": "On alloys and other crystals with few anions or none in our tests, it missed measured formation enthalpies by 0.05 eV per atom and volumes by 1.5% on average. Its competing phases and elements may have used any of our builds. Put on one zero, their energies agreed within 0.13 meV per atom in nine of ten, but about one magnetic run in fifty ended in another state."}, "notes": ["A learned potential took the relaxation's first steps, and DFT finished it. No distortion of lower symmetry was looked for, except any that an order of spins or orbitals brings, so the crystal may be unstable against one.", "The hull is built from a list of measured and predicted phases of these elements, in the same method. Most of those were relaxed by a learned potential and then loosely by DFT, which in a few left the potential's cell as it was.", "In our tests the cohesive energies of 22 transition metals missed by 0.4 eV per atom on average, and a compound carries its elements' errors in proportion.", "The states at the Fermi level are averaged over about 0.1 eV.", "A label such as La1 counts that element's sites, in the structure's order.", "The formation energy is relative to double hcp La and hcp Sc (ferromagnetic in r²SCAN, unlike the real metal; the moments lower that metal by about 40 meV per Sc atom).", "r²SCAN can give a metal moments that are too large, or that the real one lacks, and can choose the wrong order."], "caution": "Some of these results are doubtful; see the notes after them.", "values": {"formation_energy_eV_per_atom": 0.038, "energy_above_hull_meV_per_atom": 38, "cohesive_energy_eV_per_atom": 3.91, "band_gap_eV": 0.0, "states_at_fermi_level_per_eV_per_atom": 1.05, "unenhanced_sommerfeld_coefficient_mJ_per_K2_per_mol_of_atoms": 2.48, "density_g_per_cm3": 5.65, "volume_Å3_per_atom": 35.31, "magnetic_order": "antiferromagnetic", "kind_of_order_is_decided_in_this_method": true, "net_moment_μB_per_formula_unit": 0.0, "dimensions_of_bonding": 3, "is_polar": false, "nearest_neighbours_Å": {"La–Sc": 3.52, "La–La": 3.7}, "neighbours": {"La1": "12 La (6 at 3.70, 3 at 3.76 and 3 at 3.78 Å) [cuboctahedron]", "La2": "3 Sc at 3.52 Å and 9 La (6 at 3.70 and 3 at 3.76 Å) [cuboctahedron]", "Sc": "6 La at 3.52 Å and 6 Sc at 3.70 Å [cuboctahedron]"}, "lowest_mixture_of_other_formulas": [{"formula": "La", "share_of_atoms": 0.8}, {"formula": "Sc", "share_of_atoms": 0.2}], "energy_above_that_mixture_meV_per_atom": 38}, "structure": {"cell": {"a": 3.699, "c": 44.699}, "sites": [["La", "6c", 0, 0, 0.2016], ["La", "6c", 0, 0, 0.3959], ["Sc", "3a", 0, 0, 0]], "relaxed_in": "r²SCAN", "before_relaxation": {"source": "a calculated one from the Alexandria database", "space_group": "R-3m", "cell": {"a": 3.645, "c": 44.259}, "sites": [["La", "6c", 0, 0, 0.2017], ["La", "6c", 0, 0, 0.395], ["Sc", "3a", 0, 0, 0]]}}, "notes_on_the_results": {"notes": ["Another structure of this formula, one from Alexandria in space group I4/mmm, lies 15 meV per atom below the crystal. That structure has a formation energy of 0.023 eV per atom and 35.7 Å³ per atom, and is listed with 5 atoms in its primitive cell. On its own mesh of k-points, that structure's gap is zero in r²SCAN.", "In its magnetic order, a distortion strains the crystal by up to 0.8%, which is averaged out in the structure that is given."]}, "run_times": {"relaxation_and_ground_state": ["The learned potential PET-MAD, first guess at the structure, which DFT may not use (5 atoms): 7 s on 4 vCPUs (AMD EPYC).", "r²SCAN single point, 5 runs: from 6 s (5 atoms, 200 k-points, light settings) to 25 s (10 atoms, 100 k-points, spin-polarised, light settings) on 4 vCPUs (Intel Xeon), summing to 81 s.", "r²SCAN single point, 6 runs (spin-polarised, light settings): from 16 s (10 atoms, 100 k-points) to 5.9 min (20 atoms, 400 k-points) on 16 vCPUs (Intel Xeon), summing to 8.7 min.", "r²SCAN relaxation, 5 runs (spin-polarised): from 11 s (5 atoms, 256 k-points, 6 steps) to 73 s (10 atoms, 320 k-points, 4 steps) on 16 vCPUs (Intel Xeon), summing to 2.9 min.", "r²SCAN single point with band energies (10 atoms, 320 k-points, bands at 214 k-points, spin-polarised): 1.8 min on 16 vCPUs (Intel Xeon).", "Together these used 3.7 vCPU-hours."]}}